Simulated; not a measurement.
{"formula": "Ca2IrPtSn4", "space_group": "Amm2", "property": "optical response and colour of a metal", "method": {"name": "r²SCAN", "program": "dft", "known_error": "In our tests on 21 metals, its reflectance near 633 nm missed the measured one by 4 percentage points in the median, but by 19 to 28 in copper, TiN and AuAl₂, and in an earlier test by 38 in VN."}, "notes": ["The spectrum is that of independent particles, without local fields or spin–orbit coupling. The free electrons' damping isn't calculated, but taken as 0.1 eV. The transitions between bands are smeared by 0.1 eV, and their lifetimes, which would smooth peaks and dips, are left out.", "A reflectance is a flat surface's at normal incidence, and the colour is that of its mirror reflection in daylight. They and ε are means over polarisations. The film is free-standing and has that mean ε, and the sunlight is AM1.5G. The sphere is far smaller than the wavelength, and a value for a range is a mean over photon energy.", "The lowest plasmon is taken as the first energy at which ε₁ rises through zero with an ε₂ under 2, or under 5 if that zero is sharp. The strongest peak of energy loss can lie far higher. Over 8 eV ε₁ often grazes zero, so the plasmon can be many eV wide, and another zero could have counted. Its energy hasn't been tested against measurement."], "structure": {"cell": {"a": 7.609, "b": 4.348, "c": 10.933}, "sites": [["Ca", "2a", 0, 0, 0], ["Ca", "2b", 0.5, 0, 0.136], ["Ir", "2a", 0, 0, 0.2777], ["Pt", "2b", 0.5, 0, 0.858], ["Sn", "4c", 0.2011, 0, 0.7117], ["Sn", "4c", 0.2931, 0, 0.4241]], "relaxed_in": "r²SCAN", "starting_structure": "a calculated one from the Open Quantum Materials Database"}, "values": {"unscreened_plasma_energy_of_free_electrons_eV": 4.04, "least_unscreened_plasma_energy_over_polarisations_eV": 3.69, "polarisation_of_plasmon_and_onset": "along a", "lowest_plasmon_eV": 13.64, "interband_onset_eV": null, "reflectance_percent": {"450 nm": 49, "550 nm": 50, "633 nm": 48, "650 nm": 48}, "permittivity_at_633_nm": {"ε1": 3.6, "ε2": 17}, "interband_ε2": {"0.5 eV": 39, "0.75 eV": 28, "1 eV": 21, "1.25 eV": 22, "1.5 eV": 20, "2 eV": 17, "3 eV": 14, "5 eV": 7.9}, "colour_CIELAB": {"L*": 76, "a*": -2, "b*": 1, "C*": 2}, "sunlight_absorbed_by_an_opaque_piece_percent": 46, "daylight_through_a_10_nm_film_percent": 26, "width_of_hyperbolic_range_eV": 0.0, "absorption_of_a_small_sphere_in_water_um2_per_um3": {"400 to 700 nm": 15, "700 to 1350 nm": 6.9}, "mean_interband_ε2_from_800_to_2500_nm": 24}, "ground_state": {"method": "r²SCAN", "program": "dft", "energy_above_hull_meV_per_atom": 1, "magnetic_order": "none"}, "notes_on_the_results": {"notes": ["The free electrons' plasma energy is 4.04 eV (4.2 along a, 4.2 along b and 3.7 along c). The plasmon is given for light polarised along a, where the crystal conducts best. That polarisation's ε₁ first rises through zero at 1.37 eV, but with an ε₂ of 15 that is too damped to count as a plasmon. The lowest zero that is sharp, or has little loss, is the plasmon at 13.64 eV.", "For light polarised along a, the ε₂ of the transitions between bands is already over 1 at 0.3 eV, the lowest energy that is looked at, so no onset is given. A clear window, in which it stays under 1 just above the plasmon, is looked for only where the plasmon lies under 5 eV.", "At 633 nm, by axis, ε is 7.0 + 17i along a, 5.2 + 14i along b and −1.3 + 20i along c. Depending on the polarisation, it reflects 46% along a, 43% along b and 55% along c, a contrast of 12 points.", "The absorption of a small sphere of it in water has no strong, clear peak between 0.5 and 5 eV, but rises to 64 μm² per μm³ by 5 eV. The sphere's plasmon needs ε₁ near −3.5 and a small ε₂.", "From 1.44 eV to 4.51 eV, ε₁ is negative for one polarisation and positive for another, and that is the widest of several such stretches. But to count as hyperbolic it has to be larger in size than ε₂ in both, and no such range is 0.05 eV wide. Within that stretch it comes nearest at 2.36 eV, where ε is 3.8 + 18i along a, 3.6 + 16i along b and −3.6 + 16i along c."]}, "run_times": {"this_property": ["r²SCAN single point with independent-particle optics (8 atoms, 320 k-points, 80-point k-mesh for the optics, 129 bands, k·p interpolation between the k-points): 98 s on 4 vCPUs (AMD EPYC)."]}}